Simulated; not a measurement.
{"formula": "YbSi2", "space_group": "I4_1/amd", "property": "orbital make-up of the electronic states", "method": {"name": "r²SCAN, with Löwdin's projections of the states", "program": "our DFT code", "known_error": "In our tests on 61 crystals, our DFT code and VASP agreed within 0.05 eV on a centre and 1 point on a share nine times in ten, but another choice of orbitals often changes a share by 10 to 60% of itself, and typically moves a centre by 0.1 eV, or by 0.3 for an early metal's d and 0.7 for a metal's p."}, "notes": ["Our DFT code projects the states on free atoms' orbitals, made orthogonal by Löwdin's method, and our own script averages over energy, so counts and shares are approximate.", "A shell's centre is the mean energy of the middle 80% of its filled states, over all its element's atoms, and its marks are the means around their 10% and 90% points. Its count includes its share of the bonds, so a formally empty shell has one too.", "Energies are from the Fermi level, and states are counted down to −12 eV, or −17 for Yb 5d and Si 3p. A shell may have gaps between its marks, so its centre is a mean and needn't be a level. Weight in a distant band can pull a mark far out, and the centre too.", "Densities of states are of both spins, and are converged to about 5%, except beside narrow peaks and in dips. Those at the Fermi level are averaged over about 0.1 eV, so beside a steep edge they take in its tail.", "The rest of the states lies in shells that aren't named, such as most elements' outer s, or in no orbital, as between the atoms. Most metals' empty p shells aren't projected on, so their neighbours' counts and shares take in part of that weight.", "The d shell of Yb is wide enough to take in part of the neighbours' states, so its weight in the filled states and at the Fermi level can be too high.", "These states are calculated without spin–orbit coupling, which would split Yb 4f.", "The remaining notes are on the crystal's structure and ground state.", "r²SCAN binds trivalent Yb too weakly, by about 0.6 eV for each Yb atom beyond its usual error, and divalent YbCl₂ by 0.4, in our tests against measurement. It also puts Yb's filled 4f levels too high, which narrows the gap of a compound of divalent Yb or closes it."], "caution": "The crystal's structure or ground state is in some doubt; see the notes after the results.", "values": {"filled_shells": {"Yb 5d": {"electrons_per_atom": 2.1, "centre_eV": -4.13, "lower_mark_eV": -10.8, "upper_mark_eV": -0.7}, "Yb 4f": {"electrons_per_atom": 13.7, "centre_eV": -0.61, "lower_mark_eV": -0.7, "upper_mark_eV": -0.5}, "Si 3p": {"electrons_per_atom": 2.8, "centre_eV": -4.36, "lower_mark_eV": -8.8, "upper_mark_eV": -1.5}}, "states_at_the_fermi_level_per_eV_per_atom": 0.38, "mean_states_per_eV_per_atom_in_ranges_from_the_fermi_level": {"−1.5 to 0 eV": 3.29, "−0.3 to 0 eV": 0.42, "0 to 0.3 eV": 0.34, "0 to 1.5 eV": 0.45}, "shares_at_the_fermi_level_percent": {"Yb 4f": 32, "Yb 5d": 27, "Si 3p": 23, "the rest": 17}, "states_at_the_fermi_level_per_eV_per_atom_of_its_element": {"Yb 5d": 0.31, "Yb 4f": 0.36, "Si 3p": 0.13}}, "structure": {"origin_choice": 2, "cell": {"a": 4.086, "c": 13.513}, "sites": [["Yb", "4a", 0, 0.75, 0.125], ["Si", "8e", 0, 0.25, 0.2909]], "relaxed_in": "r²SCAN", "starting_structure": "a calculated one from the Materials Project"}, "ground_state": {"method": "r²SCAN", "program": "our DFT code", "energy_above_hull_meV_per_atom": 0, "magnetic_order": "none"}, "notes_on_the_results": {"notes": ["Within 1.5 eV of the Fermi level the density of states, per eV and atom and averaged over about 0.1 eV, is highest (18.51) at −0.60 eV. It stays above half of that from −0.72 to −0.48 eV. Within 1.5 eV of the Fermi level it is lowest (0.33) at +0.20 eV.", "The remaining notes are on the crystal's structure and ground state.", "Only estimates put some other structures of this formula higher, so one may still be lower. They rest partly on a stored DFT result in our DFT code's r²SCAN+rVV10, shifted by a fit to the scale of our DFT code's r²SCAN, and partly on structures that a learned potential relaxed, and DFT didn't.", "Spin–orbit coupling takes the ground state's density of states at the Fermi level from 0.38 to 0.48 per eV per atom."]}, "run_times": {"this_property": ["Our DFT code, r²SCAN single point with density of states (6 atoms, 9×9×9 k-mesh, 17×17×17 k-mesh for the density of states): 17 s on 16 vCPUs (AMD EPYC)."]}}